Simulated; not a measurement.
{"formula": "SrMn3O(PO4)3", "space_group": "P2_1/m", "property": "relaxed structure and formation energy", "method": {"name": "r²SCAN+U (U = 1.7 eV on Mn)", "program": "dft", "known_error": "On oxides and halides with a U in our tests, it missed measured formation enthalpies by 0.03 eV per atom and volumes by 1% on average. Its competing phases and elements may have used any of our builds. Put on one zero, their energies agreed within 0.13 meV per atom in nine of ten, but about one magnetic run in fifty ended in another state."}, "notes": ["The hull is built from a list of measured and predicted phases of these elements, in the same method. Most of those were relaxed by a learned potential and then loosely by DFT, which in a few left the potential's cell as it was.", "The energies of the metals with a U, and of O₂, F₂ and Cl₂, each have a shift that is fitted to measured formation enthalpies.", "A label such as Mn1 counts that element's sites, in the structure's order.", "The formation energy is relative to fcc Sr (ferromagnetic in r²SCAN, unlike the real metal; the moments lower that metal by about 8 meV per Sr atom), Mn's fitted energy, black P (measured enthalpies usually start from red P or else from white P, which lies higher) and O₂'s fitted energy.", "Our list of phases has no other structure of this formula, so none was compared.", "Its gap is called direct or indirect in the zone of the magnetic cell, which is twice as large as the crystal's primitive cell and folds its bands.", "In our tests on oxides, the gap in r²SCAN with a U missed measured ones by 0.5 eV on average, and was about as often too wide as too narrow.", "r²SCAN+U can choose the wrong magnetic order, or give one to a crystal that really has none."], "caution": "Some of these results are doubtful; see the notes after them.", "structure": {"cell": {"a": 7.44, "b": 6.25, "c": 10.416, "beta": 97.62}, "sites": [["Sr", "2e", 0.3401, 0.25, 0.8025], ["Mn", "2a", 0, 0, 0], ["Mn", "2e", 0.3182, 0.25, 0.2171], ["Mn", "2e", 0.7718, 0.25, 0.4293], ["P", "2e", 0.223, 0.25, 0.485], ["P", "2e", 0.6772, 0.25, 0.1068], ["P", "2e", 0.7745, 0.25, 0.7499], ["O", "2e", 0.0453, 0.25, 0.396], ["O", "2e", 0.1074, 0.25, 0.0884], ["O", "2e", 0.3826, 0.25, 0.404], ["O", "2e", 0.4841, 0.25, 0.0409], ["O", "2e", 0.6551, 0.25, 0.253], ["O", "2e", 0.8188, 0.25, 0.6118], ["O", "2e", 0.9507, 0.25, 0.844], ["O", "4f", 0.218, 0.5491, 0.9233], ["O", "4f", 0.2465, 0.058, 0.5815], ["O", "4f", 0.345, 0.5571, 0.2212]], "relaxed_in": "r²SCAN+U (U = 1.7 eV on Mn)", "before_relaxation": {"source": "a guess, made by putting other elements into a known structure and scaling its cell", "space_group": "P2_1/m", "cell": {"a": 7.899, "b": 6.362, "c": 10.536, "beta": 99.45}, "sites": [["Sr", "2e", 0.3449, 0.25, 0.8072], ["Mn", "2a", 0, 0, 0], ["Mn", "2e", 0.3487, 0.25, 0.206], ["Mn", "2e", 0.7712, 0.25, 0.4352], ["P", "2e", 0.2104, 0.25, 0.4849], ["P", "2e", 0.6838, 0.25, 0.1143], ["P", "2e", 0.7423, 0.25, 0.7598], ["O", "2e", 0.0265, 0.25, 0.4097], ["O", "2e", 0.1176, 0.25, 0.0864], ["O", "2e", 0.3487, 0.25, 0.3937], ["O", "2e", 0.4982, 0.25, 0.0344], ["O", "2e", 0.6399, 0.25, 0.2571], ["O", "2e", 0.7884, 0.25, 0.6237], ["O", "2e", 0.9113, 0.25, 0.8621], ["O", "4f", 0.2116, 0.545, 0.9031], ["O", "4f", 0.2501, 0.0592, 0.5842], ["O", "4f", 0.3759, 0.5587, 0.2132]]}}, "values": {"formation_energy_eV_per_atom": -2.516, "energy_above_hull_meV_per_atom": 5, "band_gap_eV": 0.94, "gap_is_direct": false, "least_direct_gap_eV": 0.97, "density_g_per_cm3": 3.83, "volume_Å3_per_atom": 12.0, "magnetic_order": "antiferromagnetic", "kind_of_order_is_decided_in_this_method": true, "net_moment_μB_per_formula_unit": 0.0, "dimensions_of_bonding": 3, "is_polar": false, "nearest_neighbours_Å": {"P–O": 1.51, "Mn–O": 1.89, "Sr–O": 2.49}, "neighbours": {"Sr": "8 O at 2.49 to 2.99 Å [2 more O at 3.18 Å]", "Mn1": "6 O (4 at 1.93 and 2 at 2.25 Å) [MnO₆ octahedron, uneven bonds, angles 78 to 102°]", "Mn2": "6 O (4 at 1.92 to 1.94 and 2 at 2.34 to 2.49 Å) [1 more O at 2.93 Å]", "Mn3": "5 O at 1.89 to 2.11 Å [MnO₅ square pyramid]", "P1, P2 and P3": "4 O at 1.51 to 1.56 Å", "O1, O3 and O6": "1 P at 1.51 to 1.55 Å and 1 Mn at 1.89 to 2.11 Å (P–O–Mn 116 to 157°)", "O2": "3 Mn (1 at 1.92 and 2 at 1.93 Å)", "O4": "1 P at 1.51 Å, 1 Mn at 2.34 Å and 1 Sr at 2.57 Å", "O5": "1 P at 1.55 Å and 2 Mn at 1.92 and 2.49 Å", "O7": "1 P at 1.53 Å, 2 Mn at 2.25 Å and 1 Sr at 2.99 Å", "O8, O9 and O10": "1 P at 1.53 to 1.56 Å, 1 Mn at 1.93 Å (P–O–Mn 134 to 137°) and 1 Sr at 2.49 to 2.68 Å"}, "shortest_distances_of_other_pairs_Å": {"Mn–Mn": 3.12, "Sr–P": 3.27, "Sr–Mn": 3.8}, "lowest_mixture_of_other_formulas": [{"formula": "SrMn3(PO4)3", "space_group": "Imma", "share_of_atoms": 0.317, "formation_energy_eV_per_atom": -2.613, "structure_is_from": "the Materials Project"}, {"formula": "MnPO4", "space_group": "P2_1/c", "share_of_atoms": 0.3, "formation_energy_eV_per_atom": -2.34, "structure_is_by_analogy": true}, {"formula": "Sr2Mn(PO4)(P2O7)", "space_group": "P2_1/c", "share_of_atoms": 0.283, "formation_energy_eV_per_atom": -2.85, "structure_is_from": "the Materials Project"}, {"formula": "MnO2", "space_group": "P4_2/mnm", "share_of_atoms": 0.1, "formation_energy_eV_per_atom": -1.836, "structure_is_from": "the Materials Project"}], "energy_above_that_mixture_meV_per_atom": 5}, "notes_on_the_results": {"notes": ["DFT reaches this structure both by itself and after a learned potential has taken the relaxation's first steps. No distortion of lower symmetry was looked for, except any that an order of spins or orbitals brings, so the crystal may be unstable against one.", "Through its 8 O, Sr shares edges with 2 Mn and 2 P, and corners with 5 Mn and 4 P. Through its 6 O, Mn1 shares edges with 2 Sr and 2 Mn, and corners with 2 Mn (Mn–O–Mn 125°) and 4 P. Through its 6 O, Mn2 shares an edge with 1 P, and corners with 3 Sr, 3 Mn (Mn–O–Mn 118 to 125°) and 3 P. Through its 5 O, Mn3 shares corners with 2 Sr, 1 Mn (Mn–O–Mn 118°) and 5 P. Through its 4 O, P1 shares an edge with 1 Sr, and corners with 4 Mn. Through its 4 O, P2 shares an edge with 1 Mn, and corners with 3 Sr and 3 Mn. Through its 4 O, P3 shares an edge with 1 Sr, and corners with 1 Sr and 5 Mn.", "Occupations of the d shells' natural orbitals, out of 1 for each spin, with U = 1.7 eV on Mn: Mn1, majority 1.00, 0.99 × 2, 0.98, 0.47 and minority 0.23, 0.13, 0.09, 0.05 × 2; Mn2, majority 1.00, 0.99 × 3, 0.45 and minority 0.22, 0.11, 0.08 × 2, 0.05; Mn3, majority 0.99 × 3, 0.98, 0.41 and minority 0.23, 0.12, 0.08, 0.07, 0.06.", "The electrons with a U may settle in several states, and this is the lowest that a search found in this cell."]}, "run_times": {"relaxation_and_ground_state": ["The learned potential PET-OMat, first guess at the structure, which DFT may not use (40 atoms): 17 s on 4 vCPUs (Intel Xeon).", "r²SCAN+U single point, 50 runs (spin-polarised): from 12 s (40 atoms, 18 k-points) to 76 s (80 atoms, 40 k-points) on 16 vCPUs (AMD EPYC), summing to 26 min.", "r²SCAN+U search for the lowest filling of the orbitals, 2 runs (40 atoms, spin-polarised, light settings): 62 s (9 k-points) and 71 s (8 k-points) on 4 vCPUs (AMD EPYC).", "r²SCAN+U search for the lowest filling of the orbitals (80 atoms, 4 k-points, spin-polarised, light settings): 25 s on 16 vCPUs (AMD EPYC).", "r²SCAN+U relaxation, 3 runs (40 atoms, spin-polarised): from 17 s (18 k-points, 2 steps) to 44 s (36 k-points, 8 steps) on 16 vCPUs (AMD EPYC), summing to 91 s.", "r²SCAN+U single point with band energies, 2 runs (80 atoms, 40 k-points, spin-polarised): 80 s (bands at 20 k-points) and 2.1 min (bands at 56 k-points) on 16 vCPUs (AMD EPYC).", "Together these used 8.6 vCPU-hours."]}}